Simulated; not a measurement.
{"formula": "ZrNi2B2", "space_group": "Cmc2_1", "property": "orbital make-up of the electronic states", "method": {"name": "r²SCAN, with Löwdin's projections of the states", "program": "our DFT code", "known_error": "In our tests on 61 crystals, our DFT code and VASP agreed within 0.05 eV on a centre and 1 point on a share nine times in ten, but another choice of orbitals often changes a share by 10 to 60% of itself, and typically moves a centre by 0.1 eV, or by 0.3 for an early metal's d and 0.7 for a metal's p."}, "notes": ["Our DFT code projects the states on free atoms' orbitals, made orthogonal by Löwdin's method, and our own script averages over energy, so counts and shares are approximate.", "A shell's centre is the mean energy of the middle 80% of its filled states, over all its element's atoms, and its marks are the means around their 10% and 90% points. Its count includes its share of the bonds, so a formally empty shell has one too.", "Energies are from the Fermi level, and states are counted down to −12 eV, or −17 for Zr 4d and B 2p. A shell may have gaps between its marks, so its centre is a mean and needn't be a level. Weight in a distant band can pull a mark far out, and the centre too.", "Densities of states are of both spins, and are converged to about 5%, except beside narrow peaks and in dips. Those at the Fermi level are averaged over about 0.1 eV, so beside a steep edge they take in its tail.", "The rest of the states lies in shells that aren't named, such as most elements' outer s, or in no orbital, as between the atoms. Most metals' empty p shells aren't projected on, so their neighbours' counts and shares take in part of that weight."], "caution": "The crystal's structure or ground state is in some doubt; see the notes after the results.", "values": {"filled_shells": {"Zr 4d": {"electrons_per_atom": 3.0, "centre_eV": -3.01, "lower_mark_eV": -7.3, "upper_mark_eV": -0.5}, "Ni 3d": {"electrons_per_atom": 8.7, "centre_eV": -2.55, "lower_mark_eV": -4.5, "upper_mark_eV": -0.9}, "B 2p": {"electrons_per_atom": 2.7, "centre_eV": -4.02, "lower_mark_eV": -7.5, "upper_mark_eV": -0.9}}, "states_at_the_fermi_level_per_eV_per_atom": 0.58, "mean_states_per_eV_per_atom_in_ranges_from_the_fermi_level": {"−1.5 to 0 eV": 0.79, "−0.3 to 0 eV": 0.65, "0 to 0.3 eV": 0.48, "0 to 1.5 eV": 0.37}, "shares_at_the_fermi_level_percent": {"Ni 3d": 50, "Zr 4d": 23, "B 2p": 22, "the rest": 6}, "states_at_the_fermi_level_per_eV_per_atom_of_its_element": {"Zr 4d": 0.68, "Ni 3d": 0.72, "B 2p": 0.32}}, "structure": {"cell": {"a": 3.346, "b": 9.758, "c": 6.38}, "sites": [["Zr", "4a", 0, 0.0826, 0], ["Ni", "4a", 0, 0.1939, 0.392], ["Ni", "4a", 0, 0.3811, 0.1466], ["B", "4a", 0, 0.2594, 0.6982], ["B", "4a", 0, 0.4257, 0.8112]], "relaxed_in": "r²SCAN", "starting_structure": "a calculated one from the Alexandria database"}, "ground_state": {"method": "r²SCAN", "program": "our DFT code", "energy_above_hull_meV_per_atom": 52, "magnetic_order": "none"}, "notes_on_the_results": {"notes": ["Within 1.5 eV of the Fermi level the density of states, per eV and atom and averaged over about 0.1 eV, is highest (1.44) at −1.40 eV. Within 1.5 eV of the Fermi level it is lowest (0.25) at +0.80 eV.", "The remaining notes are on the crystal's structure and ground state.", "Another structure of this formula, one from Alexandria in space group I4/mmm, lies 22 meV per atom below the crystal."]}, "run_times": {"this_property": ["Our DFT code, r²SCAN single point with density of states (10 atoms, 726 k-points, 4,851-point k-mesh for the density of states): 59 s on 16 vCPUs (Intel Xeon)."]}}